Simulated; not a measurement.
{"formula": "LuCuS2", "space_group": "Pnma", "property": "lattice thermal conductivity", "of": {"temperature_K": 600}, "method": {"name": "the phonons' Boltzmann equation with three-phonon, four-phonon and isotope scattering, and wave-like tunnelling between branches, on forces from r²SCAN", "program": "The DFT code, phono3py 4.13 and FourPhonon 1.3, with our own scripts for the force constants", "known_error": "In our tests near 300 K, some in PBEsol, crystals that were too anharmonic for this method or had imaginary modes came out at 0.3 to 4 times the measured value."}, "notes": ["Wavevectors q are in the reciprocal axes of the conventional cell.", "The remaining notes are on the crystal's structure and ground state.", "r²SCAN puts Cu's and Ag's filled d levels too high, so such a compound's gap is typically 0.6 to 1.1 eV too narrow, and can close."], "caution": "Some of these results are doubtful; see the notes after them.", "structure": {"cell": {"a": 13.126, "b": 3.876, "c": 6.192}, "sites": [["Lu", "4c", 0.1342, 0.25, -0.001], ["Cu", "4c", 0.4539, 0.25, 0.117], ["S", "4c", 0.2937, 0.25, 0.2626], ["S", "4c", 0.4599, 0.25, 0.7407]], "relaxed_in": "r²SCAN", "starting_structure": "a measured one from the Crystallography Open Database"}, "values": {"conductivity_W_per_m_K": null}, "ground_state": {"method": "r²SCAN", "program": "dft", "energy_above_hull_meV_per_atom": 0, "magnetic_order": "none"}, "notes_on_the_results": {"notes": ["The conductivity isn't settled, since in displacements as large as thermal motion's at 600 K the cubic forces are 31.3% of the harmonic ones, and we trust force constants of the lattice at rest only up to 30%. The fitted force constants give no imaginary phonon.", "Its phonons' widths are on average 13.2% of their frequencies, where we trust this perturbation theory only up to 8%. Without four-phonon scattering, whose calculated rates are unsure once they are so high, the mean width would be 5.9%. The solution itself came to 1.01 W/(m K), as a mean over directions. That and the figures below may be far off, and count as no values. In our tests, crystals that were too anharmonic mostly came out at 0.4 to 0.9 times their measured conductivities, but CuI at 4 times. The force constants were fitted to the forces in 86 randomly displaced supercells, with Born charges found by perturbation theory with r²SCAN.", "By direction, the solution came to 0.96 W/(m K) along a, 1.17 along b and 0.90 along c.", "The heat capacity is 2.06 MJ/(m³ K). In displacements as large as classical thermal motion's, the cubic forces are 31% of the harmonic ones. The strongest bonds set that figure, which says little of a loosely held atom. Over all the modes, most of which carry little heat, the phonons' widths are on average 13.2% of their frequencies, and would be 5.9% without four-phonon scattering. Four-phonon collisions make 25% of the scattering of those that carry the heat.", "Half of the heat is carried by phonons below 36 cm⁻¹, and nine tenths below 98, in a spectrum that reaches 371 and whose widest gap runs from 146 to 191. Half is carried by free paths of over 18 nm, in modes that hold 0.41% of the heat capacity. Half is carried by phonons that are faster than 2.1 km/s, and half by those that live longer than 7.9 ps. These medians follow whichever modes still carry the heat, so more scattering can raise them.", "By frequency, in steps of 20 cm⁻¹ from zero, the shares of the heat are 15, 46, 22, 6, 1, 2 and 3%, with 5% above 140. By branch, counted from the lowest at each wavevector, the first 6 carry 21, 29, 24, 6, 6 and 1%, and the other 42 together 14%.", "These are the 8 modes with the largest shares of the heat on this mesh of 585 wavevectors, each with its number of equivalent wavevectors, its frequency, speed and lifetime, and their joint share: branch 3 at q = (1/5, 0, 0), ×2, 22 cm⁻¹, 4.2 km/s, 30 ps, 4.6%; branch 2 at q = (0, 1/13, 0), ×2, 15 cm⁻¹, 2.2 km/s, 62 ps, 3.9%; branch 1 at q = (1/5, 0, 0), ×2, 11 cm⁻¹, 2.1 km/s, 88 ps, 3.5%; branch 3 at q = (1/5, 1/13, 0), ×4, 36 cm⁻¹, 4.0 km/s, 10 ps, 3.1%; branch 3 at q = (0, 1/13, 0), ×2, 30 cm⁻¹, 4.4 km/s, 12 ps, 2.9%; branch 3 at q = (1/5, 0, 1/9), ×4, 37 cm⁻¹, 4.4 km/s, 8.2 ps, 2.8%; branch 2 at q = (1/5, 1/13, 0), ×4, 20 cm⁻¹, 2.3 km/s, 27 ps, 2.8%; branch 3 at q = (0, 0, 1/9), ×2, 28 cm⁻¹, 4.6 km/s, 11 ps, 2.6%. The modes nearest Γ also stand for the longer waves that the mesh misses, so their shares, and those of the lowest frequencies, depend on the mesh. The four-phonon rates are sampled at random, so the lifetime and share of a mode that is scattered mostly that way can be far off.", "It would be 45% higher without four-phonon scattering, the same with one isotope of each element, and the same by relaxation times, which treat every collision as resisting the flow. Tunnelling between modes gives 23% of it, or 0.23 W/(m K), which is left out of the shares of the heat above. Our own correction for the longest sound waves, which phono3py's mesh samples poorly, gives 12% of the conductivity. In grains of 100 nm, whose walls scatter every phonon, it is 0.83 W/(m K), or 82% as much. That includes 0.23 W/(m K) of tunnelling, which was calculated again with the walls' scattering added to the modes' widths. Of the heat in those grains, tunnelling aside, half is carried below 39 cm⁻¹ and nine tenths below 119, and the lowest three branches carry 68%. With tunnelling, the conductivity within such a grain is 0.73 W/(m K) along a, 0.98 along b and 0.77 along c. Tunnelling isn't calculated again for the mean values without four-phonon scattering and with one isotope of each element, but is held at 0.23 W/(m K).", "By the fitted force constants, the lowest optical mode at Γ is 38 cm⁻¹, moving the atoms mostly along b, with 51% of its kinetic energy on Lu, 33% on Cu and 15% on S; and the lowest mode of the waves that double the cell, at q = (1/2, 0, 0), is 26 cm⁻¹, moving the atoms mostly along b, with 57% of its kinetic energy on Lu, 25% on Cu and 19% on S. Under 40 cm⁻¹ the fit can be off by tens of cm⁻¹, and can hide a weak instability. A mode can be low because its atoms are heavy, so these shares needn't show which atom is held most loosely.", "At 600 K its phonons are strongly damped. Heat then also shifts their frequencies, which is left out, and can change the value by a third or more.", "A separate calculation of its harmonic spectrum, by frozen waves, found no imaginary mode at its own wavevectors."]}, "run_times": {"this_property": ["Drawing of randomly displaced supercells: 2 s on 4 vCPUs (Intel Xeon).", "r²SCAN single point, 90 runs: from 16 s (64 atoms, 5 k-points) to 2.4 min (80 atoms, 2×2×2 k-mesh) on 16 vCPUs, summing to 50 min.", "r²SCAN DFPT permittivity and Born charges with their ground state (16 atoms, 48 k-points, further k-points of its own for the field's response): 66 s on 16 vCPUs (Intel Xeon).", "phono3py and FourPhonon, phonon Boltzmann transport with three-phonon scattering and randomly sampled four-phonon processes, after a fit of force constants to given forces (16 atoms, 585 three-phonon q-points): 4.3 min on 16 vCPUs (AMD EPYC).", "Together these used 15 vCPU-hours."]}}